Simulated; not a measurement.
{"formula": "MgAl2O4", "space_group": "Fd-3m", "property": "point defect", "of": {"defect": "Mg on Al's site"}, "method": {"name": "HSE06 supercell at one k-point, with the atoms relaxed from where r²SCAN left them after a search in PBEsol, and corrected for its size, with r²SCAN's changes of energy in a larger supercell of 182 atoms", "program": "VASP 6.6.1, with our DFT code for the band gap and the permittivities, and pydefect 0.10.1 for the correction", "known_error": "This sort of defect wasn't checked systematically, but donors' levels deeper than 0.1 eV were 0.3 eV from measured ones on average, and anion vacancies' 0.5 eV; it binds localised holes less deeply than our study in r²SCAN, by up to 2 eV in the widest gaps; those tests had no larger supercell and no relaxation in the hybrid."}, "notes": ["Charges from +1 to −1 were calculated, in a supercell of 84 atoms whose images lie 9.9 Å apart. There, at one mean-value k-point, away from Γ, VASP relaxed eleven defect structures with PBEsol, and then, with r²SCAN, the best at each charge that the defect held. A relaxation stops, often at its first step in the second functional, once it is predicted to gain under 4 meV more in the first or 8 meV in the second, and that gain is counted. One that runs out of steps may have up to 50 meV left. The size correction (after Kumagai and Oba) uses a static permittivity of 7.9.", "This Mg has no valence electron left to give once the defect's charge is −1, so at +1 the further holes are on the host's atoms, some of which may have formed a new bond. Only the nearest neighbours are listed, so longer bonds may be left out.", "The remaining notes are on the crystal's structure and ground state.", "The gap in r²SCAN is typically 20 to 30% too narrow, by our tests."], "caution": "Some of these results are doubtful; see the notes after them.", "values": {"host_band_gap_eV": 7.18, "stable_charges": [1, 0, -1], "further_charges_may_be_stable": true, "transition_levels": [{"charges": "+1/0", "above_valence_band_eV": 0.55, "below_conduction_band_eV": 6.62}, {"charges": "0/-1", "above_valence_band_eV": 0.77, "below_conduction_band_eV": 6.41}], "capture_of_a_carrier": {"charge_before": 0, "captures": "electron", "zero_phonon_line_eV": 6.41, "relaxation_energy_eV": 1.28, "mean_phonon_energy_meV": 73, "huang_rhys_factor": 17.5, "classical_barrier_to_nonradiative_capture_eV": 5.16, "emission_peak_if_radiative_eV": 5.13, "emission_width_at_300_K_eV": 0.76}}, "structure": {"origin_choice": 2, "cell": {"a": 8.085}, "sites": [["Mg", "8a", 0.125, 0.125, 0.125], ["Al", "16d", 0.5, 0.5, 0.5], ["O", "32e", 0.2636, 0.2636, 0.2636]], "relaxed_in": "r²SCAN", "starting_structure": "a measured one from the Crystallography Open Database"}, "ground_state": {"method": "r²SCAN", "program": "our DFT code", "energy_above_hull_meV_per_atom": 0, "magnetic_order": "none"}, "notes_on_the_results": {"notes": ["VASP then relaxed the perfect cell and four of the defect's structures in HSE06, on the same lattice. The perfect cell's atoms hardly moved. The valence-band top is the perfect cell's highest level, moved by r²SCAN's step from its k-point to the true top, and the gap of 7.2 eV is HSE06's by our DFT code.", "With r²SCAN, VASP also relaxed the states that are stable or nearly so in a larger supercell, of 182 atoms whose images lie 12.8 Å apart, and corrected them likewise. That changed their energies by −0.01 eV at 0 and −0.04 eV at −1. HSE06 wasn't run in that cell, and its energies at those charges are given the same changes.", "As the Fermi level rises through the gap, the defect's charge goes from +1 to 0, then −1. (+1/0) lies 0.55 eV above the valence-band top and 6.62 eV below the conduction-band bottom. (0/−1) lies 0.77 eV above the valence-band top and 6.41 eV below the conduction-band bottom.", "Counting from the valence-band top, the study from r²SCAN's energies, in the same gap, has (0/−1) at 1.67 eV. That study's energy at a charge of 0 isn't plain r²SCAN's, whose self-interaction tends to spread a carrier. The trapped hole's energy is taken from its orbital, as calculated in the same structure without that carrier.", "At a charge of −1, it has 6 O at 2.04 Å, where Al had 6 O at 1.92 Å. At a charge of 0, with one unpaired electron and 67% of the atoms' spin on one O, it has 6 O at 1.96 to 2.29 Å, where Al had 6 O at 1.92 Å. At a charge of +1, it has 6 O at 1.93 to 2.05 Å, where Al had 6 O at 1.92 Å, and 2 O atoms have moved 0.8 Å off their sites.", "The defect's own relaxation in HSE06 gained 0.03 eV at +1, 0.01 eV at 0 and 0.00 eV at −1. With self-interaction taken out, the study in r²SCAN traps a hole 1.67 eV from the valence-band top, at a charge of 0. Methods can differ by half an eV or more on such a carrier, even on one structure.", "At a charge of 0 the defect can capture an electron from the conduction-band bottom, which frees 6.41 eV. The atoms then move, by 1.4 amu^½ Å in mass-weighted distance, and give 1.28 eV to phonons, so the emission peaks at 5.13 eV. Of that relaxation, 0.42 eV is the correction for the cell's size, mostly for the ions' polarisation beyond it. The motion and its forces are only those within the cell. By the forces that set off that motion, the phonons' mean energy is 73 meV, and so the Huang–Rhys factor is 17. That makes the band 0.72 eV wide at half its height in the cold, and 0.76 eV at 300 K. The two states' parabolas cross 5.2 eV up, which is the classical barrier to capture without light. Any error in HSE06's gap passes into these energies. Stiff modes rule the phonons' mean energy, so the Huang–Rhys factor is a lower bound. In our one test, HSE06 put the emission of C in GaN 0.6 eV too low.", "No starting structure put a second hole into the first one's distortion, so a state with two may lie lower than any here, which would deepen its level or add one.", "The charge 0 is stable by only 0.11 eV, which is within this method's error, so it may not be stable at all. In the study in r²SCAN, the last hole at a charge of +1 is bound hardly more deeply, if at all, than one that traps itself in the perfect crystal, which gains 0.67 eV with its self-interaction avoided. So it may belong or pass to the host, and that charge may not be stable. HSE06 often makes so wide a gap too narrow, by a few tenths of an eV or, in the widest, by over 2 eV, so levels may lie further from one edge or both than is given, and one just inside the true gap may be missed."]}, "run_times": {"this_property": ["Our DFT code, r²SCAN single point (14 atoms, 4×4×4 k-mesh): 5 s on 4 vCPUs (AMD EPYC).", "Our DFT code, HSE06 single point with band energies (14 atoms, 4×4×4 k-mesh, bands at 1 k-point): 14 s on 16 vCPUs (AMD EPYC).", "Our DFT code, r²SCAN single point with band energies (14 atoms, 5×5×5 k-mesh, bands at 4 k-points): 4 s on 4 vCPUs (AMD EPYC).", "Our DFT code, r²SCAN DFPT Γ-point phonons, permittivity and Born charges with their ground state (14 atoms, 4×4×4 k-mesh, 4×4×4 k-mesh for the density and further k-points of its own for the field's response): 30 s on 4 vCPUs (AMD EPYC).", "pydefect, finite-size charge corrections, 22 runs: 2 to 5 s each on 4 vCPUs (AMD EPYC), summing to 51 s.", "Its runs, timed or not, include those on the perfect crystal, and the semilocal search for the defect's structures."]}}